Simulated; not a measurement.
{"formula": "MgPd5Te", "space_group": "P4/mmm", "property": "band gap", "method": {"name": "HSE06, without phonons or spin–orbit coupling, but for the values that name the coupling", "program": "dft", "known_error": "In our tests HSE06 closed several narrow gaps, of up to 0.3 eV, and an optical one of 0.75 eV. A zero can also be false where the real crystal has a lower symmetry."}, "notes": ["The calculation keeps the crystal's symmetry, so it could miss a gap that needs orbitals or charges to order, or atoms to pair."], "structure": {"cell": {"a": 4.028, "c": 7.32}, "sites": [["Mg", "1a", 0, 0, 0], ["Pd", "1c", 0.5, 0.5, 0], ["Pd", "4i", 0, 0.5, 0.2618], ["Te", "1d", 0.5, 0.5, 0.5]], "relaxed_in": "r²SCAN", "starting_structure": "a calculated one, made by putting other elements into a structure from the Materials Project or the Crystallography Open Database and relaxing it with the learned potential PET-OMat"}, "values": {"band_gap_eV": 0.0, "band_gap_with_spin_orbit_eV": 0.0}, "ground_state": {"method": "r²SCAN", "program": "dft", "energy_above_hull_meV_per_atom": 0, "band_gap_eV": 0.0, "band_gap_with_spin_orbit_eV": 0.0, "magnetic_order": "none"}, "notes_on_the_results": {"notes": ["When HSE06 is made self-consistent with spin–orbit coupling, there is still no gap."]}, "run_times": {"this_property": ["HSE06 single point with band energies (7 atoms, 128 k-points, bands at 6 k-points): 78 s on 16 vCPUs (AMD EPYC).", "HSE06 single point (7 atoms, 128 k-points): 26 s on 16 vCPUs (AMD EPYC).", "r²SCAN+SOC single point with band energies (7 atoms, 216 k-points, with a search for the band edges over many further k-points): 17 s on 16 vCPUs (AMD EPYC).", "HSE06+SOC single point with band energies (7 atoms, 128 k-points, bands at 4 k-points): 5.5 min on 16 vCPUs (AMD EPYC).", "Together these used 2.0 vCPU-hours."]}}